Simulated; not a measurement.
{"series": "H between the atoms in monoclinic HfO2, at each charge, as a scatterer of heat", "what_changes": "the charge", "about": "These values are gathered from the members' own records, and the series may have further members that aren't given here. A pair of members is compared in the methods that have both. The methods disagree on it if two put it in opposite orders, each by more than any stated margin, and it's otherwise too close to tell if one is within that margin. Signs are counted likewise. A percentage is null where the mean size is within the margin. Agreement between methods doesn't show that they're right.", "quantities": [{"quantity": "the thermal resistivity that 1e20 defects per cm³ add at 300 K, in m K/kW", "methods_and_checks": ["Each value is from VASP's force constants in that method, our T-matrix for one defect, and phono3py's Boltzmann equation, with our own sum over the three lowest branches. HSE06 and PBEsol take part of their force constants from r²SCAN, so the three aren't independent. Scattering by free carriers is left out, and for dopants that give them the measured added resistivity is typically four times r²SCAN's. For other impurities r²SCAN's is typically off by a factor of 1.6, either way. Both missed our pass mark of 1.5. Defects nearly always lower the conductivity, so the tally of signs says little here."], "members": [{"member": "a charge of +1", "r²SCAN": 3.52, "HSE06": 3.52, "PBEsol": 3.66}, {"member": "a charge of −1", "r²SCAN": 10.2, "HSE06": 11.5, "PBEsol": 10.8}], "agreement": {"all methods": {"on_each_member's_sign": {"agree": 2, "disagree": 0}, "on_each_pair's_order": {"agree": 1, "disagree": 0}}, "HSE06 against r²SCAN": {"on_each_member's_sign": {"agree": 2, "disagree": 0}, "on_each_pair's_order": {"agree": 1, "disagree": 0}, "mean_difference": 0.65, "mean_absolute_difference_as_percent_of_the_mean_size": 9.5, "mean_absolute_difference_in_changes_between_members_as_percent_of_their_mean_size": 19.5}, "PBEsol against r²SCAN": {"on_each_member's_sign": {"agree": 2, "disagree": 0}, "on_each_pair's_order": {"agree": 1, "disagree": 0}, "mean_difference": 0.37, "mean_absolute_difference_as_percent_of_the_mean_size": 5.4, "mean_absolute_difference_in_changes_between_members_as_percent_of_their_mean_size": 6.9}}}, {"quantity": "the fall in the conductivity, as a mean over directions, at 300 K with 1e20 defects per cm³, in per cent", "methods_and_checks": ["Each value is from VASP's force constants in that method, our T-matrix for one defect, and phono3py's Boltzmann equation, with our own sum over the three lowest branches. HSE06 and PBEsol take part of their force constants from r²SCAN, so the three aren't independent. Scattering by free carriers is left out, and for dopants that give them the measured added resistivity is typically four times r²SCAN's. For other impurities r²SCAN's is typically off by a factor of 1.6, either way. Both missed our pass mark of 1.5. Defects nearly always lower the conductivity, so the tally of signs says little here."], "members": [{"member": "a charge of +1", "r²SCAN": 4.4, "HSE06": 4.4, "PBEsol": 4.6}, {"member": "a charge of −1", "r²SCAN": 11.8, "HSE06": 13.1, "PBEsol": 12.5}], "agreement": {"margin": 1.0, "all methods": {"on_each_member's_sign": {"agree": 2, "disagree": 0}, "on_each_pair's_order": {"agree": 1, "disagree": 0}}, "HSE06 against r²SCAN": {"on_each_member's_sign": {"agree": 2, "disagree": 0}, "on_each_pair's_order": {"agree": 1, "disagree": 0}, "mean_difference": 0.65, "mean_absolute_difference_as_percent_of_the_mean_size": 8.0, "mean_absolute_difference_in_changes_between_members_as_percent_of_their_mean_size": 17.6}, "PBEsol against r²SCAN": {"on_each_member's_sign": {"agree": 2, "disagree": 0}, "on_each_pair's_order": {"agree": 1, "disagree": 0}, "mean_difference": 0.45, "mean_absolute_difference_as_percent_of_the_mean_size": 5.6, "mean_absolute_difference_in_changes_between_members_as_percent_of_their_mean_size": 6.8}}}]}